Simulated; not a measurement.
{"formula": "Ag2CdSiTeSe3", "space_group": "Cm", "property": "point defect", "of": {"defect": "F on Se's site", "site": ["Se", "2a", 0.8543, 0, 0.7006]}, "method": {"name": "r²SCAN+rVV10 supercell at one k-point, searched from several starting structures in PBEsol, corrected for its size, and set against HSE06's band edges", "program": "VASP 6.6.1, with our DFT code for the band edges and the permittivity, and pydefect 0.10.1 for the correction"}, "notes": ["Charges from +1 to −3 were calculated, in a supercell of 48 atoms whose images lie 11.1 Å apart. There, at one mean-value k-point, away from Γ, VASP relaxed 22 defect structures with PBEsol, and then, with r²SCAN+rVV10, the best at each charge that the defect held. A relaxation stops, often at its first step in the second functional, once it is predicted to gain under 4 meV more in the first or 8 meV in the second, and that gain is counted. One that runs out of steps may have up to 50 meV left. The size correction (after Kumagai and Oba) uses a static permittivity of 9.7 to 11.2 by axis. Of two sites it is on the one that is lowest at a charge of +1, by 0.03 eV in PBEsol. Its other charges were started only there, and on another site its levels may differ.", "Only the nearest neighbours are listed, so longer bonds may be left out.", "The remaining notes are on the crystal's structure and ground state.", "r²SCAN+rVV10 puts Cu's and Ag's filled d levels too high, so such a compound's gap is typically 0.6 to 1.1 eV too narrow, and can close."], "caution": "Some of these results are doubtful; see the notes after them.", "structure": {"cell": {"a": 8.453, "b": 8.272, "c": 7.328, "beta": 124.04}, "sites": [["Ag", "4b", 0, 0.2284, 0], ["Cd", "2a", 0.4725, 0, 0.4823], ["Si", "2a", 0.965, 0, 0.4795], ["Te", "2a", 0.3234, 0, 0.7419], ["Se", "2a", 0.8543, 0, 0.7006], ["Se", "4b", 0.3675, 0.2787, 0.2518]], "relaxed_in": "r²SCAN+rVV10", "starting_structure": "a calculated one from the Open Quantum Materials Database"}, "values": {"host_band_gap_eV": 1.21, "stable_charges": [1, 0], "transition_levels": [{"charges": "+1/0", "above_valence_band_eV": 1.19, "below_conduction_band_eV": 0.02, "kind": "shallow donor"}], "formation_energy_with_fermi_level_at_valence_band_top_eV": {"+1": 0.66, "0": 1.86, "-1": 3.2}, "formation_energy_with_fermi_level_in_mid_gap_eV": 1.27, "growth_for_these_energies": {"favours_the_defect": "most", "chemical_potentials_from_elements_at_0_K_eV": {"F": -4.23, "Se": -0.71}, "in_equilibrium_with": ["the phases into which the crystal would decompose, in its place", "elemental Ag", "solid Ag₂Te from the Materials Project", "solid SiSe₂ (structure by analogy)", "solid Cd₄SiSe₆ from the Materials Project", "solid CdTe from the Materials Project", "solid SiF₄ from the Materials Project"]}}, "ground_state": {"method": "r²SCAN+rVV10", "program": "our DFT code", "energy_above_hull_meV_per_atom": 62, "magnetic_order": "none"}, "notes_on_the_results": {"notes": ["Aligned by the mean electrostatic potential, HSE06's valence-band top lies 0.34 eV below r²SCAN+rVV10's, and its conduction-band bottom 0.22 eV above r²SCAN+rVV10's, whose gap is 0.65 eV with the supercell's settings. These values leave out spin–orbit coupling, which hardly changes the ground state's gap. Unless it is said below, a deep level stays put while those edges move, so its depth changes by that edge's shift.", "The level (+1/0) is shallow: no deeper state of its electron was found by a search that began in PBEsol, and a hydrogen-like model with a calculated band mass of 0.13 free-electron masses binds it by roughly 0.016 eV. No negative state was found to be stable in the gap (though the crossing (+1/−1) lies only 0.06 eV inside the conduction band).", "At a charge of +1, it has 1 Si at 1.62 Å, where Se had 1 Si at 2.28 Å, 2 Ag at 2.62 Å and 1 Cd at 2.68 Å (of which 2 Ag are now 3.86 to 3.93 Å away and 1 Cd is now 3.45 Å away), and lies 0.8 Å off the site, and 2 Ag atoms have moved 0.8 Å away from the defect's site.", "At a charge of −1 it or the atoms near it can rearrange, but the best such structure that was found misses being stable by 0.13 eV where it comes nearest: it has 1 Si at 1.71 Å and 1 Cd at 2.45 Å, where Se had 1 Si at 2.28 Å, 2 Ag at 2.62 Å and 1 Cd at 2.68 Å (of which 2 Ag are now 3.27 Å away), and lies 1.5 Å off the site, and one Cd atom has moved 1.9 Å towards the defect's site.", "These energies put the crystal 62 meV per atom above its competing phases of other formulas, so it is taken as level with them, which narrows the chemical potentials' range or fixes them.", "With the Fermi level at the valence-band top, the formation energy is 4.54 eV at a charge of −2 and 6.22 eV at −3. By these runs those charges are never stable, and in a larger cell the defect may not keep them.", "F₂ is taken as no richer than at 1000 K and 1 bar, and all else is at 0 K. No growth is in equilibrium with so unstable a crystal. Its own atoms' chemical potentials are on average 0.06 eV higher than those that are used, and one element's may be many times that, which would shift the formation energies, but not the levels."], "on_the_method": {"known_error": "Twenty donors' levels were 0.15 eV from measured ones on average, but the seven deeper than 0.1 eV were 0.4 off and the worst 1.4; formation energies were 0.5 eV off for Schottky and Frenkel pairs, nearly all in halides, and a like calculation of neutral oxygen vacancies was 0.8 eV off."}}, "run_times": {"this_property": ["Our DFT code, r²SCAN single point, 2 runs (8 atoms): 11 s (45 k-points) and 22 s (180 k-points) on 4 vCPUs (AMD EPYC).", "Our DFT code, r²SCAN single point with band energies (8 atoms, 120 k-points, bands at 195 k-points): 22 s on 16 vCPUs (AMD EPYC).", "Our DFT code, r²SCAN single point with band energies, 2 runs (8 atoms, 120 k-points, bands at 15 k-points): 28 to 32 s each on 4 vCPUs (Intel Xeon).", "Our DFT code, HSE06 single point with band energies (8 atoms, 75 k-points, bands at 1 k-point): 80 s on 16 vCPUs (AMD EPYC).", "Our DFT code, r²SCAN single point with band energies (8 atoms, 100 k-points, bands at 4 k-points): 17 s on 4 vCPUs (AMD EPYC).", "Our DFT code, r²SCAN DFPT Γ-point phonons, permittivity and Born charges with their ground state (8 atoms, 180 k-points, further k-points of its own for the field's response): 2.6 min on 16 vCPUs (AMD EPYC).", "pydefect, finite-size charge corrections, 24 runs: 2 to 3 s each on 4 vCPUs (AMD EPYC), summing to 60 s.", "Its runs, timed or not, include those on the perfect crystal, and any on an element, but not those behind its hull of competing phases."]}}